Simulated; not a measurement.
{"material": "P6₃/mmc Ru(0001) on Fd-3m Pd₁₃Te₃(111)", "family": "joints between two conductors", "design": {"substrate": "Pd13Te3", "film": "Ru", "fit": 1}, "method": "One abrupt interface between two stoichiometric slabs in vacuum, at 0 K, with the film strained to the substrate. Indices are on the axes of each space group's standard setting. Each crystal was relaxed beforehand in r²SCAN+rVV10 in VASP. The learned potential PET-MAD ranked its faces and endings, and with D3 chose the arrangement, and but for magnetic metals and some other magnets set the film's thinning and inner displacements and each slab's far face, which DFT holds as they are. r²SCAN+rVV10 in our DFT code (PAW, 480 eV, dipole correction) relaxed up to 6 Å on each side of the interface, and the same atoms of each slab alone, for up to three pairs of endings. The values are those of the pair with the highest work of separation less the cost of its two cuts, which is the potential's less what the bare slabs gain in DFT.", "check_against_measurements": {"summary": "The works were compared with published values for 30 pairs. The 6 pairs of solid elements, whose values rest on estimated surface energies, were 0.27 J/m² off (root mean square), but the 24 of a metal on a carbide, nitride or boride, mostly measured as liquid drops and then raised by 28% (the median by which the solid metals' calculated surface energies exceed their liquids' measured surface tensions), were 1.3 J/m² too high on average, and their differences hardly beat predicting none (1.15 against 1.26 J/m²). The work functions of 41 faces, nearly all of elements, were 0.31 eV off, and 0.11 eV too low on average. Works between other compounds, and the distance, are unchecked. About a fifth of the library was added after this comparison: most of its magnets, ordered alloys and semimetals, every crystal of over 24 atoms, and those with Pr, Nd or a noble gas.", "properties": {"work of separation": {"bar": "missed, with an error in a change of 1.18 J/m², against a bar of 0.45 and 1.44 for predicting no change", "least_change_taken_as_resolved": "1.45 J/m²"}, "contact potential": {"bar": "missed, with an error in a change of 0.41 eV, against a bar of 0.30 and 0.82 for predicting no change", "least_change_taken_as_resolved": "0.45 eV"}}}, "warnings": ["Only those faces of Pd₁₃Te₃ that have small cells were tried, so it may have one of lower energy.", "Nothing tests how far the two crystals would react in time, or whether this interface could be grown. Other faces, endings or oxygen contents can give very different values."], "substrate": {"formula": "Pd13Te3", "space_group": "Fd-3m", "lattice_lengths_A": [12.745, 12.745, 12.745], "face": "(111)", "cells_in_the_ending": 1, "outer_planes_before_relaxing": "Pd₄, Pd₃Te at 0.8 Å, Pd₃Te at 1.8 Å, Pd₃Te at 2.8 Å", "on_the_relaxed_bare_face": "each element's outermost atom lies at a depth of 0.0 Å for Pd and 0.6 Å for Te", "bare_work_function_eV": 4.66}, "film": {"formula": "Ru", "space_group": "P6_3/mmc", "lattice_lengths_A": [2.699, 2.699, 4.267], "face": "(0001)", "cells_in_the_ending": 1, "outer_planes_before_relaxing": "Ru, Ru at 2.1 Å", "note": "The lattice lengths are the unstrained crystal's, and the bare levels the strained film's.", "bare_work_function_eV": 5.26}, "fit": "12 cells of Ru(0001) on 1 of Pd₁₃Te₃(111), with [01-10] along [10-1], in 70.3 Å² and 136 atoms; the film is strained by −3.6% and −3.6% in the plane and +1.8% along its normal", "values": {"work_of_separation_J_per_m2": 3.39, "shortest_distance_across_A": 2.6, "contact_potential_eV": 0.59}, "standard_errors": {"work_of_separation_J_per_m2": 0.01, "contact_potential_eV": 0.01, "shortest_distance_across_A": 0.01}, "definitions": {"work_of_separation_J_per_m2": "The energy to part the interface into two relaxed slabs, with the film still strained.", "shortest_distance_across_A": "The shortest distance between an atom of the substrate and one of the film.", "contact_potential_eV": "The film's work function less the substrate's, on the bare faces that join.", "standard_errors": "Rough allowances for tied endings, a field in a slab, charge in r²SCAN's bands or a semimetal's gap on the k-mesh. They aren't statistical, and leave out the method's own error."}, "search": ["the learned potential PET-MAD, with D3's dispersion, relaxed 30 placings of 3 pairs of endings, and has a work of separation of 3.48 J/m² for this one", "Pd₁₃Te₃ ends, before relaxing and in one cell of its face, in Pd₄, Pd₃Te at 0.8 Å, Pd₃Te at 1.8 Å, Pd₃Te at 2.8 Å", "Ru ends, before relaxing and in one cell of its face, in Ru, Ru at 2.1 Å"], "other_endings": ["in the same DFT with Pd₁₃Te₃ ending in Pd, Pd₄ at 1.0 Å, Pd₃Te at 1.8 Å, Pd₃Te at 2.8 Å (the cut goes through a plane of Pd₄, and leaves it partly filled, with Pd), which ranks 0.02 J/m² behind: contact potential +0.57 eV and work of separation 3.42 J/m², with a bare work function of 4.69 eV for Pd₁₃Te₃ and Ru–Pd nearest across (its joined cell's furthest atom, of Pd, moved 0.90 Å)", "in the same DFT with Pd₁₃Te₃ ending in Pd₄, PdTe₃ at 0.9 Å, Pd₄ at 1.8 Å, Pd₄ at 2.9 Å, which ranks 0.48 J/m² behind: contact potential +0.66 eV and work of separation 2.91 J/m², with a bare work function of 4.60 eV for Pd₁₃Te₃ and Ru–Pd nearest across (its joined cell's furthest atom, of Pd, moved 0.48 Å)", "another pair of endings ties with the first, in this ranking or in the potential's alone, so its values could have come first"], "bonding": "shortest distance across 2.60 Å (Ru–Pd, the film's atom first); contacts within 1.17 times their covalent radii and 0.7 Å of both atoms' shortest: Ru–Pd 29.9 per nm² at 2.60–2.86 Å", "structure": {"cell_A": [[9.012, 0.0, 0.0], [-4.506, 7.804, 0.0], [0.0, 0.0, 40.32]], "symbols": "Pd Pd Pd Pd Pd Te Te Te Pd Pd Pd Pd Pd Pd Pd Pd Pd Pd Pd Te Pd Pd Pd Te Te Pd Pd Pd Pd Pd Pd Pd Pd Pd Pd Pd Pd Te Te Te Pd Pd Pd Pd Pd Pd Pd Pd Pd Pd Pd Te Pd Pd Pd Te Te Pd Pd Pd Pd Pd Pd Pd Ru Ru Ru Ru Ru Ru Ru Ru Ru Ru Ru Ru Ru Ru Ru Ru Ru Ru Ru Ru Ru Ru Ru Ru Ru Ru Ru Ru Ru Ru Ru Ru Ru Ru Ru Ru Ru Ru Ru Ru Ru Ru Ru Ru Ru Ru Ru Ru Ru Ru Ru Ru Ru Ru Ru Ru Ru Ru Ru Ru Ru Ru Ru Ru Ru Ru Ru Ru Ru Ru Ru Ru", "substrate_atoms": 64, "positions_from_the_learned_potential_A": [[4.51, 2.61, 7.15], [-2.23, 6.5, 7.15], [0.01, 2.64, 7.15], [2.24, 6.5, 7.15], [0.0, 0.01, 7.92], [2.25, 3.91, 7.64], [-2.24, 3.91, 7.63], [0.01, 7.8, 7.63], [6.68, 1.35, 8.49], [4.51, 5.12, 8.49], [2.34, 1.35, 8.49], [0.0, 5.21, 8.66], [-2.43, 6.61, 9.76], [2.44, 6.61, 9.76], [0.01, 2.39, 9.75], [4.51, 2.6, 9.83], [0.0, 7.7, 10.31], [2.16, 3.96, 10.31], [-2.16, 3.96, 10.31], [0.0, 0.0, 10.54], [6.75, 1.31, 11.41], [2.27, 1.31, 11.41], [4.51, 5.19, 11.41], [0.0, 5.2, 11.4], [4.51, 2.6, 12.34], [0.0, 2.73, 12.43], [-2.14, 6.44, 12.43], [2.14, 6.44, 12.43], [0.0, 0.0, 13.03], [2.44, 3.79, 13.18], [6.57, 3.79, 13.18], [4.51, 0.22, 13.18], [-0.0, 5.2, 14.18], [6.87, 1.23, 14.27], [4.51, 5.34, 14.27], [2.14, 1.23, 14.27], [4.51, 2.6, 15.1], [-2.25, 6.5, 15.1], [2.25, 6.5, 15.1], [-0.0, 2.6, 15.1], [2.17, 3.95, 15.96], [-0.0, 7.72, 15.96], [-2.18, 3.94, 15.95], [-4.5, 7.8, 16.08], [6.63, 1.38, 17.11], [2.4, 1.39, 17.11], [4.5, 5.04, 17.11], [-0.02, 5.2, 17.03], [0.01, 2.52, 17.68], [-2.34, 6.56, 17.69], [2.32, 6.54, 17.68], [4.52, 2.6, 17.7], [2.33, 3.87, 18.92], [6.7, 3.87, 18.91], [4.51, 0.07, 18.91], [9.0, 0.0, 18.86], [0.03, 5.2, 19.52], [4.53, 5.33, 20.05], [6.85, 1.24, 20.05], [2.14, 1.24, 20.04], [4.5, 2.6, 20.25], [-2.06, 6.41, 20.29], [2.11, 6.41, 20.29], [-0.02, 2.79, 20.29], [2.24, 3.9, 33.17], [1.49, 5.2, 31.07], [2.24, 3.9, 28.89], [1.5, 5.2, 26.75], [2.25, 3.9, 24.57], [1.48, 5.19, 22.5], [4.5, 0.0, 33.17], [3.75, 1.3, 31.07], [4.5, 0.0, 28.89], [3.74, 1.31, 26.74], [4.5, 0.01, 24.58], [3.73, 1.28, 22.41], [-0.01, 5.21, 33.17], [-0.76, 6.51, 31.07], [-0.01, 5.2, 28.89], [-0.76, 6.51, 26.75], [-0.01, 5.2, 24.6], [-0.74, 6.51, 22.51], [-0.01, 2.6, 33.17], [-0.76, 3.9, 31.07], [-0.01, 2.6, 28.89], [-0.76, 3.9, 26.75], [-0.0, 2.6, 24.56], [-0.77, 3.92, 22.5], [2.24, 1.3, 33.17], [1.49, 2.6, 31.07], [2.24, 1.3, 28.89], [1.49, 2.6, 26.74], [2.25, 1.3, 24.55], [1.51, 2.6, 22.43], [-2.26, 6.51, 33.17], [1.49, 0.0, 31.07], [-2.26, 6.5, 28.89], [1.49, 0.0, 26.74], [-2.27, 6.5, 24.56], [-3.02, 7.8, 22.43], [6.75, 3.9, 33.17], [6.0, 5.2, 31.07], [6.75, 3.9, 28.89], [6.0, 5.2, 26.74], [6.74, 3.9, 24.57], [5.99, 5.19, 22.43], [9.0, 0.0, 33.17], [8.25, 1.3, 31.07], [9.0, 0.0, 28.89], [8.25, 1.3, 26.74], [9.0, 0.0, 24.56], [8.25, 1.3, 22.43], [4.5, 5.21, 33.17], [3.75, 6.51, 31.07], [4.5, 5.2, 28.89], [3.74, 6.5, 26.74], [4.49, 5.2, 24.56], [3.75, 6.51, 22.43], [4.5, 2.6, 33.17], [3.75, 3.9, 31.07], [4.5, 2.6, 28.89], [3.75, 3.9, 26.74], [4.5, 2.6, 24.52], [3.73, 3.92, 22.41], [6.75, 1.3, 33.17], [6.0, 2.6, 31.07], [6.75, 1.3, 28.89], [5.99, 2.6, 26.74], [6.75, 1.31, 24.55], [6.02, 2.6, 22.41], [2.24, 6.51, 33.17], [6.0, 0.0, 31.07], [2.24, 6.5, 28.89], [6.0, 0.0, 26.74], [2.24, 6.51, 24.56], [5.99, 0.02, 22.43]], "relaxed_positions_A": [[4.51, 2.61, 7.15], [-2.23, 6.5, 7.15], [0.01, 2.64, 7.15], [2.24, 6.5, 7.15], [0.0, 0.01, 7.92], [2.25, 3.91, 7.64], [-2.24, 3.91, 7.63], [0.01, 7.8, 7.63], [6.68, 1.35, 8.49], [4.51, 5.12, 8.49], [2.34, 1.35, 8.49], [0.0, 5.21, 8.66], [-2.43, 6.61, 9.76], [2.44, 6.61, 9.76], [0.01, 2.39, 9.75], [4.51, 2.6, 9.83], [0.0, 7.7, 10.31], [2.16, 3.96, 10.31], [-2.16, 3.96, 10.31], [0.0, 0.0, 10.54], [6.75, 1.31, 11.41], [2.27, 1.31, 11.41], [4.51, 5.19, 11.41], [0.0, 5.2, 11.4], [4.51, 2.6, 12.34], [0.0, 2.73, 12.43], [-2.14, 6.44, 12.43], [2.14, 6.44, 12.43], [0.0, 0.0, 13.03], [2.44, 3.79, 13.18], [6.57, 3.79, 13.18], [4.51, 0.22, 13.18], [0.0, 5.2, 14.18], [6.87, 1.23, 14.27], [4.51, 5.34, 14.27], [2.14, 1.23, 14.27], [4.51, 2.6, 15.1], [-2.25, 6.5, 15.1], [2.25, 6.5, 15.1], [0.0, 2.6, 15.1], [2.19, 3.94, 15.94], [-0.01, 7.71, 15.94], [-2.17, 3.95, 15.94], [-4.51, 7.81, 16.08], [6.62, 1.39, 17.09], [2.41, 1.39, 17.12], [4.51, 5.04, 17.13], [0.01, 5.19, 17.02], [-0.0, 2.5, 17.67], [-2.32, 6.55, 17.67], [2.33, 6.56, 17.67], [4.52, 2.6, 17.72], [2.3, 3.88, 18.88], [6.69, 3.87, 18.9], [4.5, 0.07, 18.9], [9.01, -0.01, 18.89], [0.0, 5.21, 19.5], [4.5, 5.3, 20.07], [6.83, 1.26, 20.07], [2.15, 1.24, 20.07], [4.49, 2.61, 20.28], [-2.1, 6.39, 20.3], [2.08, 6.42, 20.3], [-0.0, 2.8, 20.3], [2.25, 3.91, 33.22], [1.49, 5.21, 31.12], [2.25, 3.91, 28.94], [1.5, 5.2, 26.75], [2.25, 3.9, 24.58], [1.48, 5.19, 22.52], [4.5, 0.0, 33.22], [3.75, 1.3, 31.12], [4.5, 0.0, 28.94], [3.75, 1.31, 26.74], [4.5, 0.01, 24.59], [3.74, 1.29, 22.45], [-0.01, 5.21, 33.22], [-0.76, 6.51, 31.12], [-0.01, 5.21, 28.94], [-0.76, 6.51, 26.75], [-0.01, 5.2, 24.61], [-0.74, 6.51, 22.52], [-0.01, 2.61, 33.22], [-0.76, 3.91, 31.12], [-0.01, 2.6, 28.94], [-0.76, 3.9, 26.75], [-0.01, 2.6, 24.58], [-0.77, 3.93, 22.52], [2.25, 1.3, 33.22], [1.49, 2.61, 31.12], [2.25, 1.3, 28.94], [1.5, 2.6, 26.74], [2.25, 1.3, 24.58], [1.51, 2.6, 22.47], [-2.26, 6.51, 33.22], [1.49, 0.0, 31.12], [-2.26, 6.51, 28.94], [1.49, 0.0, 26.75], [-2.27, 6.5, 24.57], [-3.01, 7.81, 22.47], [6.75, 3.91, 33.22], [6.0, 5.21, 31.12], [6.75, 3.91, 28.94], [6.0, 5.2, 26.75], [6.74, 3.9, 24.59], [5.99, 5.19, 22.47], [9.01, 0.0, 33.22], [8.25, 1.3, 31.12], [9.0, 0.0, 28.94], [8.25, 1.3, 26.75], [9.0, 0.0, 24.57], [8.25, 1.3, 22.46], [4.5, 5.21, 33.22], [3.75, 6.51, 31.12], [4.5, 5.21, 28.94], [3.75, 6.51, 26.75], [4.5, 5.21, 24.58], [3.75, 6.51, 22.46], [4.5, 2.61, 33.22], [3.75, 3.91, 31.12], [4.5, 2.6, 28.94], [3.75, 3.9, 26.74], [4.5, 2.6, 24.55], [3.74, 3.92, 22.46], [6.75, 1.3, 33.22], [6.0, 2.61, 31.12], [6.75, 1.3, 28.94], [6.0, 2.6, 26.74], [6.75, 1.3, 24.58], [6.02, 2.61, 22.45], [2.25, 6.51, 33.22], [6.0, 0.0, 31.12], [2.25, 6.51, 28.94], [6.0, 0.0, 26.74], [2.24, 6.51, 24.58], [5.99, 0.02, 22.47]], "largest_force_eV_per_A": 0.015}, "run_times": ["structure search with the learned potential PET-MAD and D3 (136 atoms): 233 s on 16 vCPUs (AMD EPYC).", "r²SCAN+rVV10 relaxation of a slab in our DFT code, 7 runs (64 to 136 atoms): 79 to 770 s each on 16 vCPUs (AMD EPYC, Intel Xeon).", "r²SCAN+rVV10 single point of a slab in our DFT code, 7 runs (64 to 136 atoms): 71 to 768 s each on 16 vCPUs (AMD EPYC, Intel Xeon)."]}